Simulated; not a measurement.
{"formula": "Pt2IrSe6", "space_group": "C2/m", "property": "orbital make-up of the electronic states", "method": {"name": "r²SCAN+rVV10, with Löwdin's projections of the states", "program": "our DFT code", "known_error": "In our tests on 61 crystals, our DFT code and VASP agreed within 0.05 eV on a centre and 1 point on a share nine times in ten, but another choice of orbitals often changes a share by 10 to 60% of itself, and typically moves a centre by 0.1 eV, or by 0.3 for an early metal's d and 0.7 for a metal's p."}, "notes": ["Our DFT code projects the states on free atoms' orbitals, made orthogonal by Löwdin's method, and our own script averages over energy, so counts and shares are approximate.", "A shell's centre is the mean energy of the middle 80% of its filled states, over all its element's atoms, and its marks are the means around their 10% and 90% points. Its count includes its share of the bonds, so a formally empty shell has one too.", "Energies are from the Fermi level, and states are counted down to −12 eV, or −17 for Se 4p. A shell may have gaps between its marks, so its centre is a mean and needn't be a level. Weight in a distant band can pull a mark far out, and the centre too.", "Densities of states are of both spins, and are converged to about 5%, except beside narrow peaks and in dips. Those at the Fermi level are averaged over about 0.1 eV, so beside a steep edge they take in its tail.", "The rest of the states lies in shells that aren't named, such as most elements' outer s, or in no orbital, as between the atoms. Most metals' empty p shells aren't projected on, so their neighbours' counts and shares take in part of that weight.", "These states are calculated without spin–orbit coupling, which would split Ir 5d, Pt 5d and Se 4p."], "structure": {"cell": {"a": 15.522, "b": 3.688, "c": 6.925, "beta": 98.47}, "sites": [["Pt", "4i", 0.3337, 0, 0.6656], ["Ir", "2a", 0, 0, 0], ["Se", "4i", 0.161, 0, 0.0881], ["Se", "4i", 0.1702, 0, 0.5804], ["Se", "4i", 0.4956, 0, 0.7568]], "relaxed_in": "r²SCAN+rVV10", "starting_structure": "a calculated one from the Alexandria database"}, "values": {"filled_shells": {"Pt 5d": {"electrons_per_atom": 8.4, "centre_eV": -3.98, "lower_mark_eV": -5.8, "upper_mark_eV": -1.8}, "Ir 5d": {"electrons_per_atom": 7.6, "centre_eV": -2.58, "lower_mark_eV": -5.2, "upper_mark_eV": -0.5}, "Se 4p": {"electrons_per_atom": 4.3, "centre_eV": -3.4, "lower_mark_eV": -6.0, "upper_mark_eV": -0.7}}, "states_at_the_fermi_level_per_eV_per_atom": 0.31, "mean_states_per_eV_per_atom_in_ranges_from_the_fermi_level": {"−1.5 to 0 eV": 0.78, "−0.3 to 0 eV": 0.39, "0 to 0.3 eV": 0.32, "0 to 1.5 eV": 0.24}, "shares_at_the_fermi_level_percent": {"Se 4p": 68, "Ir 5d": 22, "Pt 5d": 7, "the rest": 3}, "states_at_the_fermi_level_per_eV_per_atom_of_its_element": {"Pt 5d": 0.097, "Ir 5d": 0.61, "Se 4p": 0.32}}, "ground_state": {"method": "r²SCAN+rVV10", "program": "our DFT code", "energy_above_hull_meV_per_atom": 53, "magnetic_order": "none"}, "notes_on_the_results": {"notes": ["Within 1.5 eV of the Fermi level the density of states, per eV and atom and averaged over about 0.1 eV, is highest (1.02) at −1.15 eV. Unaveraged, it is under 0.002, as in a gap or a very light band, from about +0.44 to +0.74 eV."]}, "run_times": {"this_property": ["Our DFT code, r²SCAN+rVV10 single point with density of states (9 atoms, 500 k-points, 3,240-point k-mesh for the density of states): 73 s on 16 vCPUs (AMD EPYC)."]}}